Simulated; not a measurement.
{"formula": "Hf3Zn2Ga2", "space_group": "Immm", "property": "plasma frequency and Fermi velocity", "method": {"name": "r²SCAN", "program": "The DFT code and BoltzTraP2 26.3.1", "known_error": "In our tests on 28 metals, its plasma frequencies missed the measured ones by 13% in the median and were mostly too high, most of all in the magnets Fe and FeSn, at 1.7 and 2.6 times the measured."}, "notes": ["BoltzTraP2 interpolated the bands from 777 irreducible k-points. The sums over the Fermi surface are at 300 K, without spin–orbit coupling. The plasma frequency is Drude's, unscreened. All electrons are taken to have one mean free path λ, which isn't calculated. Correlations that make electrons heavier are left out."], "values": {"plasma_frequency_eV": 4.49, "rms_fermi_velocity_1e5_m_per_s": 5.17, "resistivity_times_mean_free_path_1e-16_ohm_m2": 13.7, "lowest_plasma_frequency_eV": 2.87, "highest_plasma_frequency_eV": 6.33, "resistivity_times_mean_free_path_along_best_axis_1e-16_ohm_m2": 7.5, "resistivity_times_mean_free_path_along_worst_axis_1e-16_ohm_m2": 28.0}, "structure": {"cell": {"a": 3.27, "b": 4.133, "c": 18.115}, "sites": [["Hf", "2a", 0, 0, 0], ["Hf", "4j", 0.5, 0, 0.2998], ["Zn", "4i", 0, 0, 0.4339], ["Ga", "4j", 0.5, 0, 0.1412]], "relaxed_in": "r²SCAN", "starting_structure": "a calculated one from the Alexandria database"}, "ground_state": {"method": "r²SCAN", "program": "dft", "energy_above_hull_meV_per_atom": 36, "magnetic_order": "none"}, "notes_on_the_results": {"notes": ["The plasma frequency is 6.33 eV along a, 3.47 along b and 2.87 along c, with a root mean square of 4.49. On their own k-mesh, these sums have 0.50 states per eV and atom at the Fermi level.", "The resistivity times λ is 7.50 × 10⁻¹⁶ Ω m² along a, 19.9 along b and 28.0 along c, with a harmonic mean of 13.7."]}, "run_times": {"this_property": ["r²SCAN single point with band energies (7 atoms, 400 k-points, bands at 120 k-points): 25 s on 4 vCPUs (AMD EPYC).", "r²SCAN single point with band energies, 4 runs (7 atoms, 400 k-points): from 11 s (bands at 320 k-points) to 17 s (bands at 777 k-points) on 16 vCPUs (AMD EPYC), summing to 59 s.", "BoltzTraP2, band interpolation and Boltzmann transport, 3 runs (7 atoms, 5 bands): from 5 s (120 irreducible k-points) to 7 s (777 irreducible k-points) on 4 vCPUs (AMD EPYC), summing to 18 s.", "Together these used 19 vCPU-minutes."]}}